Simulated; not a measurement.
{"formula": "SrRh3P2", "space_group": "C2/m", "property": "relaxed structure and formation energy", "method": {"name": "r²SCAN", "program": "dft", "known_error": "On compounds other than oxides and halides in our tests, it missed measured formation enthalpies by 0.06 eV per atom and volumes by 1.6% on average. Its competing phases and elements may have used any of our builds. Put on one zero, their energies agreed within 0.13 meV per atom in nine of ten, but about one magnetic run in fifty ended in another state."}, "notes": ["A learned potential took the relaxation's first steps, and DFT finished it. No distortion of lower symmetry was looked for, except any that an order of spins or orbitals brings, so the crystal may be unstable against one.", "The hull is built from a list of measured and predicted phases of these elements, in the same method. Most of those were relaxed by a learned potential and then loosely by DFT, which in a few left the potential's cell as it was.", "In our tests the cohesive energies of 22 transition metals missed by 0.4 eV per atom on average, and a compound carries its elements' errors in proportion.", "The states at the Fermi level are averaged over about 0.1 eV.", "A label such as Sr1 counts that element's sites, in the structure's order.", "The formation energy is relative to fcc Sr (ferromagnetic in r²SCAN, unlike the real metal; the moments lower that metal by about 8 meV per Sr atom), fcc Rh and black P (measured enthalpies usually start from red P or else from white P, which lies higher).", "Our list of phases has no other structure of this formula, so none was compared."], "structure": {"cell": {"a": 15.928, "b": 3.9, "c": 9.808, "beta": 107.46}, "sites": [["Sr", "2a", 0, 0, 0], ["Sr", "4i", 0.1565, 0, 0.6961], ["Rh", "2d", 0, 0.5, 0.5], ["Rh", "4i", 0.0422, 0, 0.3263], ["Rh", "4i", 0.2203, 0, 0.3995], ["Rh", "4i", 0.3205, 0, 0.0386], ["Rh", "4i", 0.3682, 0, 0.7875], ["P", "4i", 0.197, 0, 0.1299], ["P", "4i", 0.3616, 0, 0.5518], ["P", "4i", 0.4645, 0, 0.226]], "relaxed_in": "r²SCAN", "before_relaxation": {"source": "a calculated one from the Alexandria database", "space_group": "C2/m", "cell": {"a": 16.017, "b": 3.928, "c": 9.877, "beta": 107.57}, "sites": [["Sr", "2a", 0, 0, 0], ["Sr", "4i", 0.1568, 0, 0.6963], ["Rh", "2d", 0, 0.5, 0.5], ["Rh", "4i", 0.0414, 0, 0.3259], ["Rh", "4i", 0.2201, 0, 0.3988], ["Rh", "4i", 0.3208, 0, 0.0385], ["Rh", "4i", 0.3693, 0, 0.7883], ["P", "4i", 0.1967, 0, 0.1299], ["P", "4i", 0.3618, 0, 0.5518], ["P", "4i", 0.4641, 0, 0.2249]]}}, "values": {"formation_energy_eV_per_atom": -0.932, "energy_above_hull_meV_per_atom": 68, "cohesive_energy_eV_per_atom": 5.08, "band_gap_eV": 0.0, "states_at_fermi_level_per_eV_per_atom": 0.39, "unenhanced_sommerfeld_coefficient_mJ_per_K2_per_mol_of_atoms": 0.93, "density_g_per_cm3": 7.86, "volume_Å3_per_atom": 16.14, "magnetic_order": "none", "dimensions_of_bonding": 3, "is_polar": false, "nearest_neighbours_Å": {"Rh–P": 2.28, "Sr–P": 3.0}, "neighbours": {"Sr1": "6 P (2 at 3.01 and 4 at 3.13 Å) and 6 Rh (2 at 3.07 and 4 at 3.15 Å) [SrP₆ octahedron, angles 77 to 103°]", "Sr2": "6 P (2 at 3.00, 2 at 3.06 and 2 at 3.13 Å) and 8 Rh at 3.10 to 3.29 Å [SrP₆ trigonal prism]", "Rh1": "4 P (2 at 2.41 and 2 at 2.57 Å) and 4 Rh at 2.80 Å", "Rh2": "4 P (2 at 2.36 and 2 at 2.55 Å), 5 Rh (1 at 2.71, 2 at 2.80 and 2 at 2.84 Å) and 2 Sr at 3.07 and 3.11 Å", "Rh3": "4 P (1 at 2.30, 2 at 2.47 and 1 at 2.56 Å) and 5 Rh (1 at 2.71, 2 at 2.73 and 2 at 2.76 Å) [RhP₄ tetrahedron, uneven bonds, angles 104 to 119°]", "Rh4": "4 P (1 at 2.39, 1 at 2.47 and 2 at 2.52 Å) and 3 Rh (1 at 2.79 and 2 at 2.90 Å) [RhP₄ tetrahedron, angles 102 to 114°]", "Rh5": "4 P (1 at 2.28, 2 at 2.46 and 1 at 2.71 Å) and 5 Rh (2 at 2.76, 1 at 2.79 and 2 at 2.84 Å)", "P1": "6 Rh at 2.39 to 2.56 Å and 3 Sr (1 at 3.01 and 2 at 3.13 Å)", "P2": "7 Rh at 2.28 to 2.55 Å and 2 Sr at 3.06 Å", "P3": "5 Rh at 2.36 to 2.71 Å and 4 Sr (2 at 3.00 and 2 at 3.13 Å)"}, "shortest_distances_of_other_pairs_Å": {"Sr–Sr": 3.9}, "lowest_mixture_of_other_formulas": [{"formula": "Rh2P", "space_group": "Fm-3m", "share_of_atoms": 0.5, "formation_energy_eV_per_atom": -0.844, "structure_is_from": "the Materials Project"}, {"formula": "SrRhP", "space_group": "P2_13", "share_of_atoms": 0.5, "formation_energy_eV_per_atom": -1.155, "structure_is_by_analogy": true}], "energy_above_that_mixture_meV_per_atom": 68}, "notes_on_the_results": {"notes": ["Through its 6 P, Sr1 shares edges with 4 Sr and 10 Rh, and corners with 8 Sr (Sr–P–Sr 138 to 149°) and 12 Rh. Through its 6 P, Sr2 shares faces with 2 Sr, edges with 1 Sr and 11 Rh, and corners with 4 Sr (Sr–P–Sr 138 to 149°) and 14 Rh. Through its 4 P, each Rh shares edges with 3 to 5 Sr and 3 to 7 Rh, and corners with 3 to 6 Sr and 6 to 13 Rh (Rh–P–Rh 102 to 149°).", "No lower state came from starting with parallel spins."]}, "run_times": {"relaxation_and_ground_state": ["The learned potential PET-MAD, first guess at the structure, which DFT may not use (18 atoms): 16 s on 4 vCPUs (AMD EPYC).", "r²SCAN single point (18 atoms, 36 k-points, spin-polarised): 46 s on 4 vCPUs (Intel Xeon).", "r²SCAN single point, 4 runs (18 atoms): from 5 s (120 k-points, light settings) to 29 s (375 k-points) on 16 vCPUs, summing to 58 s.", "r²SCAN relaxation (18 atoms, 144 k-points, 6 steps): 35 s on 16 vCPUs (Intel Xeon).", "r²SCAN single point with band energies (18 atoms, 180 k-points, bands at 277 k-points): 19 s on 16 vCPUs (AMD EPYC).", "Together these used 34 vCPU-minutes."]}}